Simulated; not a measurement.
{"formula": "Sc5Ir6Sn", "space_group": "Immm", "property": "electric field gradients and quadrupole couplings", "method": {"name": "r²SCAN", "program": "dft", "known_error": "These runs use the DFT code's usual PAW data, as the ground state did."}, "notes": ["The gradients are for atoms at rest. Vzz is the tensor's principal value of largest size. A coupling is the size of eQVzz/h, for the isotope's tabulated quadrupole moment Q (Stone, IAEA, INDC(NDS)-0833, 2021). A site's number counts its element's sites in the structure's order.", "Spin–orbit coupling is left out, which can move the gradients at and beside Ir and Sn. In our tests it moved some heavy elements' by next to nothing, and Bi's in Bi₂Se₃ by over half.", "The gradients are those of the magnetic state, whose order, uneven filling of the orbitals or slight distortion can give a site a gradient or an asymmetry that the structure's symmetry forbids. Where it makes a site's atoms differ, the largest is given. An NQR line leaves out the hyperfine field of that order, which would split it."], "caution": "Some of these results are doubtful; see the notes after them.", "values": {"sites": {"Sc1": {"Vzz_1e21_V_per_m2": 2.02, "asymmetry": 0.88, "isotope": "45Sc", "quadrupole_coupling_size_MHz": 10.7, "highest_NQR_line_MHz": 2.11}, "Sc2": {"Vzz_1e21_V_per_m2": 0.55, "asymmetry": 0.26, "isotope": "45Sc", "quadrupole_coupling_size_MHz": 2.95, "highest_NQR_line_MHz": 0.628}, "Sc3": {"Vzz_1e21_V_per_m2": 0.49, "asymmetry": 0.09, "isotope": "45Sc", "quadrupole_coupling_size_MHz": 2.61, "highest_NQR_line_MHz": 0.559}, "Ir1": {"Vzz_1e21_V_per_m2": 5.02, "asymmetry": 0.04, "Vzz_axis": "along c", "isotope": "191Ir", "quadrupole_coupling_size_MHz": 99.0, "highest_NQR_line_MHz": 49.5}, "Ir2": {"Vzz_1e21_V_per_m2": -5.84, "asymmetry": 0.49, "Vzz_axis": "at 66° to its shortest bond (to Sc)", "isotope": "191Ir", "quadrupole_coupling_size_MHz": 115, "highest_NQR_line_MHz": 59.9}, "Sn": {"Vzz_1e21_V_per_m2": 1.1, "asymmetry": 0.32}}}, "structure": {"cell": {"a": 4.582, "b": 6.323, "c": 13.763}, "sites": [["Sc", "2a", 0, 0, 0], ["Sc", "4i", 0, 0, 0.3354], ["Sc", "4j", 0.5, 0, 0.1679], ["Ir", "4h", 0, 0.2543, 0.5], ["Ir", "8l", 0, 0.2484, 0.1675], ["Sn", "2d", 0.5, 0, 0.5]], "relaxed_in": "r²SCAN", "starting_structure": "a guess, made by putting other elements into another crystal's structure, and relaxing or resizing it with learned potentials"}, "ground_state": {"method": "r²SCAN", "program": "dft", "energy_above_hull_meV_per_atom": 33, "magnetic_order": "ferromagnetic", "kind_of_order_is_decided_in_this_method": false}, "notes_on_the_results": {"notes": ["By Löwdin's projections in the DFT code, Ir1's d orbitals hold 8.16 electrons, and dxy + dx²−y² − (dxz + dyz)/2 − dz² is −0.03, with z along the axis of Vzz; Ir2's d orbitals hold 8.13 electrons, and dxy + dx²−y² − (dxz + dyz)/2 − dz² is +0.02, with z along the axis of Vzz. These counts move charge from anions to cations, so they compare only between sites with like neighbours, and to about 0.03 electron. A positive imbalance makes Vzz more positive, but uneven p orbitals, which aren't counted, often outweigh it.", "The gradient at Ir1 and Ir2 is less sure than the known error says.", "At Sc1, Sc2, Sc3 and Sn, a coarser mesh of k-points may change the gradient by up to a quarter, or by 0.04 × 10²¹ V/m² where it is small.", "Where the asymmetry is near 1, Vzz's sign and axis say little.", "The remaining notes are on the crystal's structure and ground state.", "The magnetic order is undecided, since the lowest states are too close to rank with confidence. DFT often gives a metal weak moments that the real one lacks, so this one's may not be real.", "The moments vanish in a run with spin–orbit coupling, so the magnetic order that is given may exist only without it."]}, "run_times": {"this_property": ["r²SCAN single point with electric field gradients (12 atoms, 960 k-points, spin-polarised): 2.3 min on 16 vCPUs (Intel Xeon).", "r²SCAN single point with electric field gradients on a coarser k-mesh as a check (12 atoms, 480 k-points, spin-polarised): 4.7 min on 4 vCPUs (Intel Xeon).", "r²SCAN single point (12 atoms, 480 k-points, spin-polarised): 41 s on 16 vCPUs (AMD EPYC).", "Together these used 67 vCPU-minutes."]}}